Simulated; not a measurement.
{"property": "migration barrier, by several methods", "host": "AlN", "host_structure": "wurtzite", "defect": "interstitial Si", "charge": 4, "unpaired_electrons": 0, "definition": "The highest point of the lowest path that was found on which the guest can travel without end in at least one direction, counted from the defect's lowest form (a form is a relaxed local minimum), at a fixed charge and spin. As for diffusion in equilibrium, the path needn't pass through that form, though a guest that starts there has to get out of it first. The guest may take a host atom's site while that atom stays beside it (within 3.3 Å for the lowest form, unless the path has a lower one, and about 4.7 Å on the way, or 0.3 Å more in the larger cell). It leaves out the energy to form the defect, and any trapping at others. That path is r²SCAN's, for travel within the (0 0 1) plane. A rough first look in r²SCAN tried the charges +4, +2 and 0. This one was taken as the lowest of those over part of the gap. It needn't be the stable one at a given Fermi level.", "in_every_method": "The structures are r²SCAN's, in fixed supercells on the host's r²SCAN lattice, and the other methods' values are at those. A method shares the doubts of those that it builds on. There is no zero-point, thermal or spin–orbit term, and the two functionals have no added dispersion term. The values are for supercells with no spin polarisation, and a state with opposite moments on two parts of the defect can be lower. A charged cell has a uniform background, and no correction, which would nearly cancel in a barrier.", "check_against_measurements": "Only the two functionals were set against measurements of anything like this defect. The search can miss a lower form or path, which no later method would mend, and a measured barrier can include trapping or be along a harder direction.", "methods": [{"method": "r²SCAN", "program": "dft", "how": "Plane-wave PAW DFT, on the host's r²SCAN lattice, with the supercell fixed and all atoms free. Forms were relaxed from many starts and joined by climbing-image elastic bands, in r²SCAN at 420 eV, in 96 sites with one mean-value k-point. The search then went on from its low forms and hops in 300 sites with the Γ point. In all it took 185 relaxations and 172 bands in r²SCAN. r²SCAN's barrier is from single points on the deciding structures, at 520 eV with one mean-value k-point. Those runs were made earlier, and aren't among the times below.", "known_error": "It missed 10 loosely measured barriers of interstitials, most in nitrides, by 0.43 eV on average (at worst 1.15 too low).", "doubts": ["Some of these results are doubtful; see the notes after them."], "barrier_eV": 2.81, "notes_on_the_results": {"doubts": ["r²SCAN's barrier changed by +0.40 eV from the smaller supercell to the larger, so it may not be converged in the cell's size."]}}, {"method": "HSE06", "program": "dft", "how": "r²SCAN's value, plus the change from r²SCAN to HSE06 in self-consistent single points, in 96 sites at 520 eV with one mean-value k-point.", "known_error": "With its own structures it did about as well as r²SCAN on those.", "doubts": ["Some of these results are doubtful; see the notes after them."], "barrier_eV": 2.86, "notes_on_the_results": {"doubts": ["r²SCAN's value in the smaller cell, where this and the later corrections are taken, differs from the larger cell's by 0.41 eV."]}}, {"method": "RPA+ on r²SCAN's orbitals", "program": "dft", "how": "r²SCAN's value, plus the change from r²SCAN to exact exchange with random-phase correlation and a local short-range correction, evaluated once on r²SCAN's orbitals. That is for the whole cell of 96 sites at 500 eV, without the cores' correlation, at the one k-point (½, ½, 0).", "known_error": "It wasn't checked on this sort of defect, and was no nearer than r²SCAN to other guests' measured barriers. Another k-point moved its change by up to 0.24 eV in a test with a small gap, and by 0.03 or less in four others.", "barrier_eV": 3.04, "each_run_with_its_scf": ["7.3 minutes on 32 vCPUs, with 17 GiB", "8.1 minutes on 32 vCPUs, with 17 GiB"]}, {"method": "RPA+ on HSE06's orbitals", "program": "dft", "how": "HSE06's value, plus the change from HSE06 to exact exchange with random-phase correlation and a local short-range correction, evaluated once on HSE06's orbitals. That is for the whole cell of 96 sites at 500 eV, without the cores' correlation, at the one k-point (½, ½, 0).", "known_error": "It wasn't checked on this sort of defect, and was no nearer than r²SCAN to other guests' measured barriers. Other k-points moved its change by up to 0.05 eV in five hops in Si and Ge.", "barrier_eV": 3.03, "each_run_with_its_scf": ["9.7 minutes on 32 vCPUs, with 24 GiB", "11.3 minutes on 32 vCPUs, with 24 GiB"]}, {"method": "CCSD(T) embedded in RPA+", "program": "dft", "how": "The value in RPA+ on HSE06's orbitals, plus the change when coupled cluster with singles, doubles and perturbative triples replaces it for a region around the defect, in the same cell and at the same k-point. It keeps about 8 to 11 virtual natural orbitals for each occupied one, with an MP2 correction for more. The rest of the crystal stays in RPA+.", "known_error": "It wasn't checked on this sort of defect, and was no nearer than r²SCAN to other guests' measured barriers. A larger region or more virtual orbitals moved it by up to 0.03 eV in five simple closed-shell hops.", "why_null": "It wasn't run, since a region of whole shells, with all the nearest neighbours of the atoms that change, would have over about 48 occupied orbitals, the limit that was set for these machines' memory.", "barrier_eV": null}], "structures": {"about": "r²SCAN's places in the smaller cell, in Å, of the atoms near the change, at the minimum and then at the saddle, where like atoms are paired by nearness. The saddle needn't lie beside the minimum, so the arrows needn't show a single hop, and an atom's periodic image may be nearer to the guest than the place that is shown.", "unit_cell_ang": [[3.107, 0.0, 0.0], [-1.553, 2.69, 0.0], [0.0, 0.0, 4.978]], "supercell_ang": [[0.0, 0.0, 9.957], [0.0, 10.762, 0.0], [-9.32, 5.381, 0.0]], "atoms": ["Si 0.00 0.00 0.00 → 0.01 -0.61 -1.35", "Al 2.87 3.46 0.92 → 1.59 2.73 -0.01", "Al 1.55 -0.88 -2.51 → 1.67 -0.92 -3.36", "Al 1.43 2.61 -0.87 → 0.01 0.28 0.67", "Al -1.53 -0.91 -2.52 → -1.65 -0.92 -3.37", "N 0.00 -0.04 -3.14 → 0.01 -0.07 -2.94", "N 1.48 -0.79 -0.56 → 1.37 -0.81 -0.36", "N -1.45 -0.85 -0.57 → -1.34 -0.81 -0.36", "N -0.09 1.64 -0.66 → 0.01 1.72 -0.54", "N 0.02 0.03 1.78 → 0.01 0.02 2.43", "N 3.12 -0.01 -3.04 → 3.18 0.05 -3.15", "N -3.07 0.01 -3.07 → -3.15 0.05 -3.15", "N 1.56 -2.66 -3.10 → 1.55 -2.72 -3.13", "N -1.52 -2.68 -3.10 → -1.53 -2.72 -3.13", "N 1.64 2.74 2.06 → 1.55 2.70 1.89", "N 3.13 1.91 -0.55 → 3.12 1.80 -0.59", "N 1.67 4.44 -0.55 → 1.57 4.50 -0.60", "N 1.53 2.68 -2.87 → 1.58 2.69 -3.04", "N 1.56 -0.89 -5.60 → 1.61 -0.91 -5.37", "N -1.54 -0.88 -5.61 → -1.59 -0.91 -5.37", "N 3.08 5.26 1.80 → 3.12 5.39 1.86", "N 4.54 2.74 1.81 → 4.67 2.70 1.87", "Al 4.87 2.66 -0.15 → 4.68 2.71 -0.02", "Al 3.18 5.59 -0.16 → 3.13 5.40 -0.03", "Al 1.46 4.55 2.68 → 1.58 4.52 2.47", "Al 3.11 1.69 2.68 → 3.12 1.82 2.47", "Al -0.15 1.70 -2.63 → 0.01 1.89 -2.48", "Al 3.12 -0.04 -4.94 → 3.28 0.11 -5.05", "Al -3.07 0.02 -4.98 → -3.25 0.11 -5.05", "N 4.67 4.49 -0.57 → 4.71 4.51 -0.60", "Al 1.56 -2.69 -5.00 → 1.58 -2.86 -5.04", "Al -1.54 -2.67 -5.01 → -1.55 -2.86 -5.04", "Al 3.22 1.77 -2.56 → 3.14 1.82 -2.48", "Al 1.58 4.59 -2.56 → 1.58 4.51 -2.49", "Al 0.04 1.84 2.48 → 0.01 2.04 2.65", "Al 4.73 4.53 2.54 → 4.65 4.48 2.45", "Al 1.57 -0.91 2.48 → 1.69 -0.97 2.61", "Al -1.55 -0.88 2.47 → -1.67 -0.97 2.61", "Al 0.01 -0.02 -5.02 → 0.01 0.06 -5.53", "Al -1.47 -2.70 0.00 → -1.54 -2.71 0.06", "Al 1.55 -2.65 0.00 → 1.56 -2.71 0.06", "Al -1.57 2.69 0.01 → -1.57 2.73 -0.01", "N 0.06 -3.60 -0.59 → 0.01 -3.54 -0.59", "Al 3.13 -3.50 -2.54 → 3.12 -3.57 -2.49", "Al -3.07 0.04 0.00 → -3.09 0.03 0.00", "Al 0.02 -3.56 -2.50 → 0.01 -3.61 -2.50", "Al -3.03 -3.60 -2.54 → -3.10 -3.57 -2.49", "Al -4.62 -0.87 -2.50 → -4.65 -0.88 -2.49", "Al 3.12 0.06 0.04 → 3.11 0.03 0.00", "Al 0.04 5.37 0.03 → 0.01 5.38 -0.01", "N -1.52 2.70 1.89 → -1.53 2.70 1.89", "Al 4.69 -0.89 -2.49 → 4.68 -0.88 -2.49", "Al -3.12 1.82 -2.51 → -3.12 1.82 -2.48"]}, "run_times": ["r²SCAN single point, in the DFT code, 2 runs (97 atoms): 8 s each on 16 vCPUs (AMD EPYC).", "HSE06 single point, in the DFT code, 2 runs (97 atoms): 29 to 34 s each on 16 vCPUs (AMD EPYC).", "RPA+ single point on r²SCAN's orbitals, in the DFT code, 2 runs (97 atoms): 439 to 484 s each on 32 vCPUs (AMD EPYC).", "RPA+ single point on HSE06's orbitals, in the DFT code, 2 runs (97 atoms): 582 to 682 s each on 32 vCPUs (AMD EPYC)."]}